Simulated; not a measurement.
{"formula": "AuAsTe", "space_group": "Pca2_1", "property": "band gap", "method": {"name": "HSE06, without phonons or spin–orbit coupling, but for the values that name the coupling", "program": "dft"}, "notes": ["HSE06's band edges were sought on its k-mesh, at points where the ground state's bands lie at or near their edges, and where its own levels pointed to a narrower gap. So a place that symmetry doesn't fix is usually taken from those bands, and is only rough.", "The change that spin–orbit coupling makes to the gap is from HSE06 made self-consistent with it.", "Coordinates of k are in the reciprocal axes of the conventional cell."], "structure": {"cell": {"a": 8.308, "b": 6.221, "c": 6.029}, "sites": [["Au", "4a", 0.0042, 0.2318, 0], ["As", "4a", 0.103, 0.1261, 0.3799], ["Te", "4a", 0.1007, 0.636, 0.0986]], "relaxed_in": "r²SCAN+rVV10", "starting_structure": "a calculated one from the Alexandria database"}, "values": {"band_gap_eV": 0.69, "gap_type": "indirect", "valence_top_at": "near k = (0, 0.31, 0)", "conduction_bottom_at": "near k = (0, 0.43, 0.35)", "least_direct_gap_eV": 0.94, "least_direct_gap_at": "near k = (0, 0.44, 0.37)", "band_gap_with_spin_orbit_eV": 0.71, "least_direct_gap_with_spin_orbit_eV": 0.92}, "ground_state": {"method": "r²SCAN+rVV10", "program": "dft", "energy_above_hull_meV_per_atom": 33, "band_gap_eV": 0.48, "band_gap_with_spin_orbit_eV": 0.5, "magnetic_order": "none"}, "notes_on_the_results": {"on_the_method": {"known_error": "In our tests on 27 semiconductors to which it gave under 1 eV, HSE06 missed the measured gap by 0.2 eV on average."}}, "run_times": {"this_property": ["HSE06 single point with band energies, 2 runs (12 atoms): 39 s (18 k-points, bands at 3 k-points) and 97 s (64 k-points, bands at 6 k-points) on 16 vCPUs (AMD EPYC).", "HSE06+SOC single point with band energies (12 atoms, 18 k-points, bands at 3 k-points): 3.6 min on 32 vCPUs (AMD EPYC).", "Together these used 2.5 vCPU-hours."]}}